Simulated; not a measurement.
{"material": "amorphous SiO₂/largely crystalline HfO₂ with an oxide layer of 50% Tc and 50% Yb", "family": "dipole layers between amorphous silica and largely crystalline hafnia", "design": {"dopant": "Tc", "codopant": "Yb", "share": 50}, "added_cations_1e14_per_cm2": {"Tc": 3.63, "Yb": 3.63}, "method": "Learned potentials made this structure. NEP89 quenched the two films, and PET-MAD relaxed them, and then, with every mass set to 25 u, melted the middle of the stack at 5000 K, held it at 3200 K for 4.5 ps, cooled it to 1400 K in 9 ps and then to 100 K, and relaxed it. r²SCAN in VASP at 420 eV (PAW, Γ point, dipole correction) then relaxed it for up to 12 steps, towards 0.12 eV/Å. Atoms tagged 0 stayed where the potentials put them, and those tagged 2 moved as one body. A threshold shift is the vacuum step of a blank, which is the same stack with a layer of HfO₂, less this stack's. The learned potential is poor for open 4f shells, so it melted Lu in place of Yb, and only the DFT relaxation tells the two apart. There Yb is trivalent, with its 4f electrons held in the core, so their levels are left out of the gap. In trials with Tc alone, no chain of bonds joined the silica to the hafnia in 8 of 11 cells. The shift of such a cell is that of two separate faces with the oxide between them, and not of a bonded gate stack. Our DFT code has no PAW file of Eu, Gd or Yb with 4f in the core, so VASP calculated these cells. The undoped ones are our DFT code's.", "check_against_measurements": "This method missed its check: for six elements, differences between mean shifts were 0.32 V off, where 0.25 was allowed and predicting no change gives 0.44. That supports a large change's direction, and not its size. The other quantities are unchecked. No measured shift was compared for Tc. No measured shift was compared for Yb.", "limits": "There is no silicon channel, gate metal or fixed charge, and the layer was put at the interface by hand. The potentials have no explicit long-range electrostatics. PET-MAD's energies favour large dipoles more than r²SCAN's do, so it probably exaggerates differences between layers. The slab's free faces can set its gap. The melt's height is fixed by an assumed volume for each oxide, which the added thickness mostly repeats.", "note": "This is one small glass. Its step scatters from glass to glass by 0.6 to 1.2 V, depending on the layer, so only the mean of many is a prediction. A state's shares are of its weight inside VASP's PAW spheres, and another division would give other shares.", "zero_of_the_shifts": "The blank only adds HfO₂ to HfO₂, which should shift nothing, yet its vacuum step lies 0.26 ± 0.05 V from that of the stack with no layer, for an unknown cause. So the zero of these shifts is unsure by about that much, and those from the blank were mostly more negative than the measured ones.", "left_out_of_the_mean_because": "the gap was under 0.2 eV", "r2SCAN": {"vacuum_step_hafnia_less_silica_eV": -0.817, "slab_gap_eV": 0.031, "highest_filled_state_shares": {"O": 0.25, "Si": 0.0, "Hf": 0.06, "Tc": 0.68, "Yb": 0.01}, "lowest_empty_state_shares": {"O": 0.3, "Si": 0.0, "Hf": 0.05, "Tc": 0.64, "Yb": 0.0}, "threshold_shift_V": -1.04, "largest_force_left_eV_per_angstrom": 0.307, "dopants": {"Tc": {"effective_coordination_number": 4.12, "oxygen_bond_angstrom": 1.762, "share_of_its_oxygens_on_Si": 0.06, "share_of_its_oxygens_on_Hf": 0.67}, "Yb": {"effective_coordination_number": 4.86, "oxygen_bond_angstrom": 2.159, "share_of_its_oxygens_on_Si": 0.26, "share_of_its_oxygens_on_Hf": 0.58}}, "Si_O_Si_bridges": 43, "oxygens_on_one_Si": 10, "O_O_bonds": 1}, "structure_from_the_learned_potentials": {"cell_angstrom": [10.5, 10.5, 31.0], "elements": "O O Si O Si O O O O O Si Si O O O O O O O Si O O Si O O O O O Si O O O O Si O Si O Si O O Si O O O Si O O O Si O Si Si Si Si Si O O O O O O O O O Si Si Si Si O Si O Si Hf O O O Hf Hf O O O O O O Hf Hf O O O O O O O O O O O O O O O Hf Hf O O Hf Hf O O Hf Hf O O O Hf O O Hf Hf Hf O Hf O O O O O Hf O O Hf Hf O Hf O O O O Hf Hf O O Hf Hf Tc O O Yb O Tc O O O Yb O O Yb O O O O O O O O O Tc O Tc Yb O O", "tags": "0001001101111000001110110011010100000101011001001011111111001111100000001122122121212221211112212222221121111222212211221121211222112111121211121111111111111111111111111111", "positions_angstrom": [[3.497, 2.172, 6.41], [4.709, 10.22, 8.737], [0.591, 2.062, 8.772], [7.397, 2.528, 9.247], [2.102, 1.363, 6.42], [1.678, 7.81, 5.312], [0.862, 1.917, 10.343], [4.46, 6.709, 15.717], [9.574, 1.588, 8.428], [8.733, 0.737, 10.759], [6.999, 3.964, 9.809], [9.607, 5.074, 11.38], [5.636, 3.781, 10.674], [1.025, 2.388, 5.755], [9.637, 4.157, 6.503], [4.038, 8.484, 5.964], [7.383, 0.137, 8.379], [5.687, 0.768, 6.57], [9.157, 9.837, 15.95], [8.08, 6.499, 13.505], [9.969, 6.418, 10.574], [10.448, 8.305, 9.045], [4.509, 2.669, 10.258], [8.285, 4.472, 10.641], [1.365, 6.654, 7.693], [8.922, 6.267, 8.124], [7.866, 7.87, 9.931], [2.581, 8.322, 9.853], [2.509, 8.99, 6.07], [7.804, 1.44, 11.672], [2.26, 10.498, 5.545], [4.986, 8.329, 18.08], [4.19, 7.248, 8.341], [8.236, 1.189, 9.247], [9.948, 6.637, 5.777], [6.011, 10.142, 7.711], [7.526, 5.428, 6.083], [4.163, 8.576, 9.399], [5.747, 3.474, 6.485], [3.58, 0.19, 13.641], [4.978, 2.168, 7.025], [9.175, 5.467, 12.88], [0.482, 4.224, 11.354], [4.911, 2.234, 8.668], [9.001, 5.64, 6.632], [7.047, 9.414, 11.905], [5.216, 6.1, 6.445], [1.629, 1.094, 7.969], [1.587, 3.032, 11.259], [0.963, 3.523, 8.132], [9.557, 9.225, 14.437], [9.26, 7.228, 9.381], [4.582, 1.3, 13.086], [1.038, 3.006, 14.14], [6.782, 8.03, 11.141], [8.902, 7.863, 13.939], [0.625, 9.42, 14.338], [1.798, 2.493, 12.774], [6.573, 4.87, 8.538], [2.074, 9.091, 7.623], [4.545, 2.588, 14.089], [4.591, 1.518, 11.446], [6.523, 8.606, 15.743], [1.487, 2.067, 15.459], [7.396, 0.225, 12.701], [6.244, 4.941, 6.931], [4.938, 7.596, 6.973], [1.471, 7.997, 8.618], [6.199, 8.6, 7.245], [1.042, 6.544, 6.094], [1.518, 5.007, 5.81], [0.704, 3.779, 6.53], [4.894, 0.142, 18.119], [0.85, 5.582, 22.086], [6.209, 6.602, 23.872], [9.709, 4.079, 23.683], [0.119, 6.214, 18.178], [7.958, 5.487, 24.165], [7.954, 9.366, 25.618], [3.076, 9.979, 19.589], [6.208, 4.078, 23.681], [5.72, 3.788, 16.917], [2.708, 6.601, 23.874], [4.689, 1.798, 19.573], [4.458, 5.488, 24.164], [0.957, 0.239, 24.15], [7.961, 6.927, 25.685], [9.249, 7.535, 17.22], [9.707, 1.358, 23.864], [4.35, 5.526, 21.821], [3.437, 9.649, 16.802], [6.984, 3.103, 20.962], [4.352, 0.55, 21.958], [4.456, 9.367, 25.622], [4.458, 6.926, 25.688], [2.631, 3.272, 21.102], [6.205, 9.33, 23.669], [4.456, 4.113, 25.634], [9.708, 6.604, 23.863], [4.456, 1.671, 25.679], [9.708, 9.333, 23.667], [6.209, 8.076, 25.255], [6.037, 1.31, 21.184], [4.532, 8.204, 21.717], [2.708, 9.328, 23.668], [5.58, 2.17, 15.775], [9.898, 7.104, 21.72], [0.95, 8.193, 21.676], [7.474, 0.196, 21.98], [0.957, 5.487, 24.163], [9.708, 8.075, 25.25], [0.959, 4.113, 25.635], [0.957, 1.67, 25.681], [2.938, 7.417, 19.946], [2.708, 8.076, 25.256], [2.707, 1.354, 23.863], [9.987, 4.717, 17.005], [0.939, 3.08, 17.367], [9.708, 2.82, 25.263], [6.208, 2.82, 25.261], [9.763, 2.007, 17.102], [9.028, 1.505, 15.408], [7.956, 4.113, 25.637], [1.593, 0.327, 21.717], [2.706, 4.077, 23.68], [6.757, 6.398, 17.395], [7.428, 5.833, 14.796], [4.456, 0.238, 24.149], [0.953, 6.926, 25.685], [6.207, 1.354, 23.867], [0.972, 4.2, 20.757], [2.648, 9.066, 21.561], [7.957, 1.671, 25.683], [6.514, 8.9, 21.54], [6.149, 0.789, 13.545], [1.774, 6.932, 17.111], [6.153, 7.066, 20.246], [0.956, 9.366, 25.621], [2.371, 8.632, 18.168], [7.958, 0.241, 24.15], [9.67, 3.224, 20.622], [8.233, 8.062, 21.487], [2.756, 1.403, 20.541], [2.708, 2.82, 25.259], [9.778, 9.207, 17.715], [7.77, 4.612, 18.91], [0.942, 9.893, 17.233], [7.78, 4.616, 16.454], [6.332, 0.59, 16.882], [5.685, 7.505, 16.676], [2.66, 4.074, 16.795], [7.534, 2.728, 15.392], [4.041, 1.671, 17.02], [4.062, 3.478, 18.246], [8.673, 10.487, 13.714], [9.963, 2.604, 14.083], [2.247, 0.035, 15.218], [4.398, 5.464, 19.096], [9.804, 5.887, 20.039], [7.016, 6.896, 12.29], [8.086, 5.4, 21.895], [1.325, 4.692, 18.888], [3.017, 3.333, 10.504], [6.059, 10.164, 19.935], [0.429, 8.232, 18.932], [1.819, 2.09, 18.844], [4.506, 6.549, 20.474], [8.793, 10.048, 18.729], [8.23, 4.306, 20.52], [2.555, 5.656, 15.596], [5.268, 8.175, 10.54], [1.344, 4.558, 14.374]]}, "structure_after_r2SCAN": {"cell_angstrom": [10.5, 10.5, 31.0], "elements": "O O Si O Si O O O O O Si Si O O O O O O O Si O O Si O O O O O Si O O O O Si O Si O Si O O Si O O O Si O O O Si O Si Si Si Si Si O O O O O O O O O Si Si Si Si O Si O Si Hf O O O Hf Hf O O O O O O Hf Hf O O O O O O O O O O O O O O O Hf Hf O O Hf Hf O O Hf Hf O O O Hf O O Hf Hf Hf O Hf O O O O O Hf O O Hf Hf O Hf O O O O Hf Hf O O Hf Hf Tc O O Yb O Tc O O O Yb O O Yb O O O O O O O O O Tc O Tc Yb O O", "tags": "0001001101111000001110110011010100000101011001001011111111001111100000001122122121212221211112212222221121111222212211221121211222112111121211121111111111111111111111111111", "positions_angstrom": [[3.497, 2.172, 6.41], [4.709, 10.22, 8.737], [0.591, 2.062, 8.772], [7.396, 2.53, 9.23], [2.102, 1.363, 6.42], [1.678, 7.81, 5.312], [0.882, 1.913, 10.334], [4.502, 6.78, 15.61], [9.574, 1.588, 8.428], [8.731, 0.8, 10.778], [7.001, 3.961, 9.806], [9.605, 5.083, 11.36], [5.635, 3.789, 10.664], [1.025, 2.388, 5.755], [9.637, 4.157, 6.503], [4.038, 8.484, 5.964], [7.383, 0.137, 8.379], [5.687, 0.768, 6.57], [9.148, 9.909, 15.858], [8.115, 6.549, 13.452], [9.943, 6.441, 10.574], [10.448, 8.305, 9.045], [4.505, 2.69, 10.227], [8.284, 4.476, 10.629], [1.365, 6.654, 7.693], [8.922, 6.267, 8.124], [7.856, 7.907, 9.884], [2.577, 8.32, 9.849], [2.509, 8.99, 6.07], [7.757, 1.502, 11.644], [2.26, 10.498, 5.545], [5.25, 8.46, 17.83], [4.19, 7.248, 8.341], [8.236, 1.189, 9.247], [9.948, 6.637, 5.777], [6.011, 10.142, 7.711], [7.526, 5.428, 6.083], [4.155, 8.581, 9.397], [5.747, 3.474, 6.485], [3.57, 0.238, 13.618], [4.978, 2.168, 7.025], [9.187, 5.472, 12.866], [0.48, 4.237, 11.294], [4.911, 2.234, 8.668], [9.001, 5.64, 6.632], [7.021, 9.472, 11.828], [5.216, 6.1, 6.445], [1.629, 1.094, 7.969], [1.605, 3.065, 11.204], [0.963, 3.523, 8.132], [9.573, 9.292, 14.356], [9.25, 7.243, 9.369], [4.56, 1.334, 13.023], [1.074, 3.078, 14.042], [6.782, 8.066, 11.099], [8.976, 7.903, 13.846], [0.634, 9.562, 14.263], [1.86, 2.534, 12.709], [6.573, 4.87, 8.538], [2.074, 9.091, 7.623], [4.586, 2.66, 13.968], [4.574, 1.519, 11.389], [6.642, 8.573, 15.459], [1.513, 2.18, 15.382], [7.375, 0.257, 12.658], [6.244, 4.941, 6.931], [4.938, 7.596, 6.973], [1.471, 7.997, 8.618], [6.199, 8.6, 7.245], [1.042, 6.544, 6.094], [1.518, 5.007, 5.81], [0.704, 3.779, 6.53], [4.919, 0.174, 17.944], [0.908, 5.706, 21.866], [6.274, 6.718, 23.636], [9.774, 4.195, 23.446], [0.119, 6.29, 18.015], [8.024, 5.602, 23.928], [8.02, 9.482, 25.382], [3.11, 10.039, 19.424], [6.274, 4.193, 23.444], [5.762, 3.785, 16.756], [2.773, 6.717, 23.638], [4.729, 1.872, 19.382], [4.523, 5.603, 23.928], [1.022, 0.355, 23.914], [8.027, 7.043, 25.448], [9.26, 7.592, 17.118], [9.773, 1.474, 23.628], [4.425, 5.627, 21.646], [3.452, 9.632, 16.712], [6.985, 3.216, 20.818], [4.404, 0.661, 21.755], [4.521, 9.483, 25.386], [4.524, 7.042, 25.451], [2.604, 3.323, 20.917], [6.271, 9.446, 23.432], [4.522, 4.229, 25.397], [9.774, 6.72, 23.626], [4.521, 1.787, 25.443], [9.774, 9.449, 23.43], [6.274, 8.192, 25.019], [6.077, 1.403, 20.97], [4.58, 8.283, 21.494], [2.773, 9.443, 23.432], [5.648, 2.168, 15.607], [9.936, 7.192, 21.498], [0.996, 8.276, 21.506], [7.516, 0.297, 21.748], [1.022, 5.603, 23.927], [9.774, 8.19, 25.013], [1.024, 4.229, 25.399], [1.023, 1.786, 25.445], [2.991, 7.479, 19.765], [2.773, 8.192, 25.019], [2.772, 1.47, 23.627], [10.036, 4.82, 16.808], [0.966, 3.194, 17.238], [9.773, 2.936, 25.026], [6.273, 2.936, 25.024], [9.784, 2.131, 16.997], [9.109, 1.549, 15.308], [8.022, 4.229, 25.4], [1.645, 0.405, 21.52], [2.772, 4.193, 23.443], [6.816, 6.387, 17.243], [7.413, 5.908, 14.731], [4.522, 0.354, 23.912], [1.018, 7.042, 25.448], [6.273, 1.47, 23.63], [0.95, 4.254, 20.631], [2.678, 9.139, 21.378], [8.023, 1.787, 25.447], [6.567, 8.999, 21.338], [6.126, 0.805, 13.51], [1.774, 7.007, 16.988], [6.208, 7.128, 20.072], [1.022, 9.482, 25.385], [2.312, 8.717, 18.04], [8.023, 0.356, 23.913], [9.676, 3.246, 20.504], [8.27, 8.149, 21.305], [2.814, 1.481, 20.352], [2.773, 2.936, 25.022], [9.767, 9.278, 17.658], [7.869, 4.528, 18.7], [0.954, 9.966, 17.136], [7.82, 4.607, 16.338], [6.357, 0.591, 16.714], [5.826, 7.532, 16.471], [2.67, 4.223, 16.66], [7.593, 2.729, 15.264], [4.061, 1.68, 16.807], [4.085, 3.502, 18.036], [8.681, 10.531, 13.616], [10.009, 2.65, 13.968], [2.254, 0.146, 15.206], [4.442, 5.507, 18.959], [9.775, 5.911, 19.865], [7.054, 6.943, 12.241], [8.134, 5.489, 21.709], [1.273, 4.731, 18.762], [3.022, 3.374, 10.439], [6.069, 10.242, 19.754], [0.412, 8.272, 18.883], [1.941, 2.166, 18.618], [4.564, 6.632, 20.285], [8.751, 10.123, 18.634], [8.27, 4.361, 20.357], [2.563, 5.789, 15.427], [5.256, 8.171, 10.533], [1.382, 4.635, 14.226]]}, "run_times": ["melt and quench of 2 cells with the learned potential PET-MAD, 64 runs (172 atoms): 3,918 to 6,129 s each on 4 vCPUs (AMD EPYC).", "r²SCAN relaxation in VASP, 125 runs (172 atoms): 1,512 to 23,569 s each on 16 vCPUs (AMD EPYC, Intel Xeon).", "HSE06 single point in VASP, 4 runs (172 atoms): 1,584 to 2,868 s each on 16 vCPUs (AMD EPYC).", "r²SCAN relaxation in VASP, with no result as it passed its time limit, 2 runs: 24,004 s each on 16 vCPUs (AMD EPYC)."]}